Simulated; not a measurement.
{"formula": "Mg7Sn", "space_group": "I4/mmm", "property": "plasma frequency and Fermi velocity", "method": {"name": "r²SCAN", "program": "The DFT code and BoltzTraP2 26.3.1", "known_error": "In our tests on 28 metals, its plasma frequencies missed the measured ones by 13% in the median and were mostly too high, most of all in the magnets Fe and FeSn, at 1.7 and 2.6 times the measured."}, "notes": ["BoltzTraP2 interpolated the bands from 712 irreducible k-points. The sums over the Fermi surface are at 300 K, without spin–orbit coupling. The plasma frequency is Drude's, unscreened. All electrons are taken to have one mean free path λ, which isn't calculated. Correlations that make electrons heavier are left out."], "values": {"plasma_frequency_eV": 6.75, "rms_fermi_velocity_1e5_m_per_s": 10.1, "resistivity_times_mean_free_path_1e-16_ohm_m2": 11.4, "lowest_plasma_frequency_eV": 6.38, "highest_plasma_frequency_eV": 6.92, "resistivity_times_mean_free_path_along_best_axis_1e-16_ohm_m2": 11.0, "resistivity_times_mean_free_path_along_worst_axis_1e-16_ohm_m2": 12.4}, "structure": {"cell": {"a": 4.476, "c": 17.97}, "sites": [["Mg", "2a", 0, 0, 0], ["Mg", "4e", 0, 0, 0.2479], ["Mg", "8g", 0, 0.5, 0.1243], ["Sn", "2b", 0, 0, 0.5]], "relaxed_in": "r²SCAN", "starting_structure": "a calculated one from the Alexandria database"}, "ground_state": {"method": "r²SCAN", "program": "dft", "energy_above_hull_meV_per_atom": 42, "magnetic_order": "none"}, "notes_on_the_results": {"notes": ["The plasma frequency is 6.92 eV in the ab plane and 6.38 along c, with a root mean square of 6.75. On their own k-mesh, these sums have 0.39 states per eV and atom at the Fermi level.", "The resistivity times λ is 11.0 × 10⁻¹⁶ Ω m² in the ab plane and 12.4 along c, with a harmonic mean of 11.4."]}, "run_times": {"this_property": ["r²SCAN single point with band energies, 2 runs (8 atoms, 243 k-points): 10 s (bands at 60 k-points) and 10 s (bands at 108 k-points) on 4 vCPUs (AMD EPYC).", "r²SCAN single point with band energies, 5 runs (8 atoms, 243 k-points): from 8 s (bands at 320 k-points) to 12 s (bands at 712 k-points) on 16 vCPUs (AMD EPYC), summing to 49 s.", "BoltzTraP2, band interpolation and Boltzmann transport, 4 runs (8 atoms, 7 bands): from 12 s (60 irreducible k-points) to 20 s (712 irreducible k-points) on 4 vCPUs (AMD EPYC), summing to 61 s.", "Together these used 18 vCPU-minutes."]}}